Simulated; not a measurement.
{"formula": "Ba3TaP3O", "space_group": "Pnma", "property": "electric field gradients and quadrupole couplings", "method": {"name": "r²SCAN+rVV10", "program": "dft", "known_error": "In our tests on 74 crystals, 83 quadrupole couplings of various elements lay typically 10% from the measured ones, and within 25% four times in five, though small ones can be far off."}, "notes": ["The gradients are for atoms at rest. Vzz is the tensor's principal value of largest size. A coupling is the size of eQVzz/h, for the isotope's tabulated quadrupole moment Q (Stone, IAEA, INDC(NDS)-0833, 2021). A site's number counts its element's sites in the structure's order.", "Spin–orbit coupling is left out, which can move the gradients at and beside Ta. In our tests it moved some heavy elements' by next to nothing, and Bi's in Bi₂Se₃ by over half.", "The remaining notes are on the crystal's structure and ground state.", "The gap in r²SCAN+rVV10 is typically 20 to 30% too narrow, by our tests."], "caution": "Some of these results are doubtful; see the notes after them.", "structure": {"cell": {"a": 6.636, "b": 10.915, "c": 13.258}, "sites": [["Ba", "4c", 0.2246, 0.25, 0.1291], ["Ba", "8d", 0.2463, 0.5449, 0.3674], ["Ta", "4c", 0.1664, 0.25, 0.5454], ["P", "4c", 0.2269, 0.25, 0.3688], ["P", "8d", 0.2368, 0.5582, 0.1163], ["O", "4c", 0.3851, 0.25, 0.9468]], "relaxed_in": "r²SCAN+rVV10", "starting_structure": "a guess, made by putting other elements into another crystal's structure, and relaxing or resizing it with learned potentials"}, "values": {"sites": {"Ba1": {"Vzz_1e21_V_per_m2": -8.39, "asymmetry": 0.35, "isotope": "137Ba", "quadrupole_coupling_size_MHz": 47.9, "highest_NQR_line_MHz": 24.4}, "Ba2": {"Vzz_1e21_V_per_m2": -6.35, "asymmetry": 0.46, "isotope": "137Ba", "quadrupole_coupling_size_MHz": 36.3, "highest_NQR_line_MHz": 18.7}, "Ta": {"Vzz_1e21_V_per_m2": -11.9, "asymmetry": 0.5, "isotope": "181Ta", "quadrupole_coupling_size_MHz": 911, "highest_NQR_line_MHz": 190}, "P1": {"Vzz_1e21_V_per_m2": -2.5, "asymmetry": 0.32}, "P2": {"Vzz_1e21_V_per_m2": -3.7, "asymmetry": 0.28}, "O": {"Vzz_1e21_V_per_m2": -0.31, "asymmetry": 0.98, "isotope": "17O", "quadrupole_coupling_size_MHz": 0.195, "highest_NQR_line_MHz": 0.052}}}, "ground_state": {"method": "r²SCAN+rVV10", "program": "dft", "energy_above_hull_meV_per_atom": 0, "magnetic_order": "none"}, "notes_on_the_results": {"notes": ["By Löwdin's projections, O's p orbital along the axis of Vzz holds 1.64 electrons, and the two across it 1.62 each on average. These counts move charge from anions to cations, so they compare only between sites with like neighbours, and to about 0.03 electron. In our tests an imbalance of under 0.2 electron followed the gradient poorly.", "Where the asymmetry is near 1, Vzz's sign and axis say little."]}, "run_times": {"this_property": ["r²SCAN+rVV10 single point with electric field gradients (32 atoms, 54 k-points): 31 s on 16 vCPUs (AMD EPYC).", "r²SCAN+rVV10 single point (32 atoms, 54 k-points): 46 s on 16 vCPUs (AMD EPYC).", "Together these used 21 vCPU-minutes."]}}